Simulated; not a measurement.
{"formula": "Hg3(BO3)2", "space_group": "R-3c", "property": "vacancy", "of": {"defect": "B vacancy", "charge": 0}, "method": {"name": "r²SCAN+rVV10 supercell, relaxed in a fixed cell", "program": "dft", "known_error": "In 25 pure metals the vacancy's energy was 0.3 eV from the measured one on average and up to 1.1 eV off, and five vacancies other than O's in compounds with a gap were 0.2 to 1.1 eV too low; no alloy or metallic compound was checked, and of magnetic compounds only two oxides, whose O vacancies were 0.3 and 0.9 eV too high."}, "notes": ["It is in a supercell of 88 atoms that repeats every 11.2 Å.", "In the compound the chemical potential of B is at most its element's, and wherever it is lower, the vacancy costs less by as much.", "Only the neutral defect was calculated, though in a crystal with a gap a charged one may cost less.", "The values leave out spin–orbit coupling.", "The remaining notes are on the crystal's structure and ground state.", "The gap in r²SCAN+rVV10 is typically 20 to 30% too narrow, by our tests."], "caution": "The crystal's structure or ground state is in some doubt; see the notes after the results.", "structure": {"cell": {"a": 8.983, "c": 12.519}, "sites": [["Hg", "18e", 0.358, 0, 0.25], ["B", "12c", 0, 0, 0.1149], ["O", "36f", 0.0768, 0.1761, 0.3855]], "relaxed_in": "r²SCAN+rVV10", "starting_structure": "a measured one from the Crystallography Open Database"}, "values": {"formation_energy_with_its_atom_put_in_its_element_eV": 9.24, "the_same_with_no_atom_moved_eV": 10.69, "element_as": "α-rhombohedral B (space group R-3m)", "change_of_net_moment_muB": 1.0}, "ground_state": {"method": "r²SCAN+rVV10", "program": "dft", "energy_above_hull_meV_per_atom": 0, "magnetic_order": "none"}, "notes_on_the_results": {"notes": ["Relaxing moves the nearest atoms: 3 O by between 0.42 Å inwards and 0.55 Å outwards. The distances that shorten by 0.4 Å or more, to under 3.6 Å, are 1 O–O from 2.38 to 1.31 Å, 1 Hg–O from 3.05 to 2.26 Å, 1 Hg–O from 3.00 to 2.54 Å, 1 Hg–O from 4.21 to 3.25 Å, 1 Hg–O from 3.97 to 3.35 Å, 1 O–O from 3.72 to 3.06 Å and 1 more, which may include new bonds.", "The crystal's gap in r²SCAN+rVV10 is 2.93 eV, and the vacancy leaves 5.0 electrons in it, about 0.7 eV above the valence band, and 1.0 empty states in it, about 1.7 eV above the valence band. Further filled levels lie up to about 0.3 eV above the valence band.", "A learned potential (PET-OMat) gave DFT its first guess. It also pushed the atoms around this vacancy to look for other minima, and the lowest that it reached in that way led DFT to the form that counts. Such a search can miss a still lower one. Two further starting structures for DFT had a new bond between two of the vacancy's anions, or one anion moved into the empty site. Those gave no clearly lower form. Also relaxed: the same site from a starting structure with an anion in the empty site, 0.36 eV higher (its largest move is O's 1.39 Å, its shortest new contact is O–O at 1.39 Å and its highest filled level lies about 1.7 eV above the valence band); the same site from the undistorted crystal, 1.29 eV higher (its largest move is O's 0.28 Å).", "The remaining notes are on the crystal's structure and ground state.", "Learned potentials relaxed some other structures of this formula and put them higher, and DFT didn't calculate them, so one may still be lower."]}, "run_times": {"this_property": ["The learned potential PET-OMat, relaxations of a supercell with a vacancy (87 atoms, 1 defect position): 87 s on 16 vCPUs (AMD EPYC).", "r²SCAN+rVV10 relaxation in a fixed cell, 10 runs (2×2×2 k-mesh): from 41 s (87 atoms, 9 steps) to 4.2 min (87 atoms, spin-polarised, 7 steps) on 16 vCPUs (Intel Xeon), summing to 22 min.", "r²SCAN+rVV10 single point, 10 runs (87 atoms, spin-polarised): from 26 s to 1.9 min (both of those: 2×2×2 k-mesh) on 16 vCPUs, summing to 11 min.", "r²SCAN+rVV10 single point, 2 runs (22 atoms): 22 s (32 k-points) and 38 s (108 k-points) on 4 vCPUs (Intel Xeon).", "Together these used 9.4 vCPU-hours.", "Its runs, timed or not, include those on the perfect crystal, but not any shared ones behind its element's energy."]}}